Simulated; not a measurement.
{"formula": "Cr3Mn2N", "space_group": "P4_1", "property": "plasma frequency and Fermi velocity", "method": {"name": "r²SCAN", "program": "The DFT code and BoltzTraP2 26.3.1", "known_error": "In our tests on 28 metals, its plasma frequencies missed the measured ones by 13% in the median and were mostly too high, most of all in the magnets Fe and FeSn, at 1.7 and 2.6 times the measured."}, "notes": ["BoltzTraP2 interpolated the bands from 550 irreducible k-points. The sums over the Fermi surface are at 300 K, without spin–orbit coupling. The plasma frequency is Drude's, unscreened. All electrons are taken to have one mean free path λ, which isn't calculated. Correlations that make electrons heavier are left out.", "These are the figures of the magnetic order that is given, and can change much with that order.", "The remaining notes are on the crystal's structure and ground state.", "r²SCAN can give a metal moments that are too large, or that the real one lacks, and can choose the wrong order.", "r²SCAN's large moments on Mn made several metals' volumes over 5% too large in our tests.", "r²SCAN puts the magnetic metals Cr, Fe and Co too low in energy beside many of their compounds, so this crystal's energy above the hull may be too high."], "caution": "The crystal's structure or ground state is in some doubt; see the notes after the results.", "structure": {"cell": {"a": 6.612, "c": 6.604}, "sites": [["Cr", "4a", 0.0375, 0.4608, 0], ["Cr", "4a", 0.1155, 0.2165, 0.6538], ["Cr", "4a", 0.3008, 0.378, 0.3437], ["Mn", "4a", 0.0903, 0.8326, 0.8148], ["Mn", "4a", 0.3182, 0.5776, 0.6893], ["N", "4a", 0.1273, 0.6177, 0.2557]], "relaxed_in": "r²SCAN", "starting_structure": "a calculated one from the Alexandria database"}, "values": {"plasma_frequency_eV": 0.72, "rms_fermi_velocity_1e5_m_per_s": 0.95, "resistivity_times_mean_free_path_1e-16_ohm_m2": 95.4, "lowest_plasma_frequency_eV": 0.72, "highest_plasma_frequency_eV": 0.73, "resistivity_times_mean_free_path_along_best_axis_1e-16_ohm_m2": 89.3, "resistivity_times_mean_free_path_along_worst_axis_1e-16_ohm_m2": 98.8}, "ground_state": {"method": "r²SCAN", "program": "dft", "energy_above_hull_meV_per_atom": 141, "magnetic_order": "antiferromagnetic"}, "notes_on_the_results": {"notes": ["The plasma frequency is 0.72 eV in the ab plane and 0.73 along c, with a root mean square of 0.72. On their own k-mesh, these sums have 0.26 states per eV and atom at the Fermi level.", "The resistivity times λ is 98.8 × 10⁻¹⁶ Ω m² in the ab plane and 89.3 along c, with a harmonic mean of 95.4.", "The remaining notes are on the crystal's structure and ground state.", "The crystal's relaxation began in space group P4_132 with 24 atoms in the primitive cell, and didn't keep that symmetry.", "A non-collinear magnetic order, of which none was calculated, is likely to be lower."]}, "run_times": {"this_property": ["r²SCAN single point with band energies, 6 runs (24 atoms, 320 k-points, spin-polarised): from 93 s (bands at 200 k-points) to 7.8 min (bands at 320 k-points) on 16 vCPUs, summing to 24 min.", "BoltzTraP2, band interpolation and Boltzmann transport, 3 runs (24 atoms, 18 bands): from 4 s (78 irreducible k-points) to 5 s (550 irreducible k-points) on 4 vCPUs (Intel Xeon), summing to 13 s.", "Together these used 6.5 vCPU-hours."]}}